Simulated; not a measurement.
{"formula": "Ba14Au6N3", "space_group": "P3m1", "property": "orbital make-up of the electronic states", "method": {"name": "r²SCAN, with Löwdin's projections of the states", "program": "our DFT code", "known_error": "In our tests on 61 crystals, our DFT code and VASP agreed within 0.05 eV on a centre and 1 point on a share nine times in ten, but another choice of orbitals often changes a share by 10 to 60% of itself, and typically moves a centre by 0.1 eV, or by 0.3 for an early metal's d and 0.7 for a metal's p."}, "notes": ["Our DFT code projects the states on free atoms' orbitals, made orthogonal by Löwdin's method, and our own script averages over energy, so counts and shares are approximate.", "A shell's centre is the mean energy of the middle 80% of its filled states, over all its element's atoms, and its marks are the means around their 10% and 90% points. Its count includes its share of the bonds, so a formally empty shell has one too.", "What a shell has below the lowest energy that is counted, as in the 2s bands of N, O and F, is left out, so its count can be short.", "Energies are from the Fermi level, and states are counted down to −12 eV, or −17 for Ba 5p. A shell may have gaps between its marks, so its centre is a mean and needn't be a level. Weight in a distant band can pull a mark far out, and the centre too.", "Densities of states are of both spins, and are converged to about 5%, except beside narrow peaks and in dips. Those at the Fermi level are averaged over about 0.1 eV, so beside a steep edge they take in its tail.", "The rest of the states lies in shells that aren't named, such as most elements' outer s, or in no orbital, as between the atoms. Most metals' empty p shells aren't projected on, so their neighbours' counts and shares take in part of that weight.", "The empty d shell of Ba is projected on for the shares, and not for the counts.", "The d shell of Ba is wide enough to take in part of the neighbours' states, so its weight at the Fermi level can be too high.", "These states are calculated without spin–orbit coupling, which would split Au 5d and Ba 5p."], "structure": {"cell": {"a": 11.559, "c": 7.376}, "sites": [["Ba", "1a", 0, 0, 0], ["Ba", "1b", "1/3", "2/3", 0.4951], ["Ba", "3d", 0.1135, 0.8865, 0.4823], ["Ba", "3d", 0.2186, 0.7814, 0.9735], ["Ba", "3d", 0.5566, 0.4434, 0.6506], ["Ba", "3d", 0.7778, 0.2222, 0.2021], ["Au", "3d", 0.4747, 0.5253, 0.2671], ["Au", "3d", 0.8553, 0.1447, 0.7771], ["N", "1a", 0, 0, 0.3435], ["N", "1b", "1/3", "2/3", 0.8386], ["N", "1c", "2/3", "1/3", 0.4301]], "relaxed_in": "r²SCAN", "starting_structure": "a calculated one from the Alexandria database"}, "values": {"filled_shells": {"Ba 5p": {"electrons_per_atom": 6.0, "centre_eV": -14.17, "lower_mark_eV": -14.7, "upper_mark_eV": -13.6}, "Au 5d": {"electrons_per_atom": 9.9, "centre_eV": -4.62, "lower_mark_eV": -4.8, "upper_mark_eV": -4.5}, "N 2p": {"electrons_per_atom": 4.7, "centre_eV": -2.06, "lower_mark_eV": -2.2, "upper_mark_eV": -1.6}}, "states_at_the_fermi_level_per_eV_per_atom": 0.55, "mean_states_per_eV_per_atom_in_ranges_from_the_fermi_level": {"−1.5 to 0 eV": 0.38, "−0.3 to 0 eV": 0.59, "0 to 0.3 eV": 0.76, "0 to 1.5 eV": 1.04}, "shares_at_the_fermi_level_percent": {"Ba 5d": 66, "N 2p": 3, "Au 5d": 1, "the rest": 30}, "states_at_the_fermi_level_per_eV_per_atom_of_its_element": {"Ba 5d": 0.6, "Au 5d": 0.022, "N 2p": 0.12}}, "ground_state": {"method": "r²SCAN", "program": "our DFT code", "energy_above_hull_meV_per_atom": 31, "magnetic_order": "none"}, "notes_on_the_results": {"notes": ["Within 1.5 eV of the Fermi level the density of states, per eV and atom and averaged over about 0.1 eV, is highest (1.49) at +1.40 eV. Unaveraged, it is under 0.002, as in a gap or a very light band, from about −1.88 to −1.03 eV.", "The remaining notes are on the crystal's structure and ground state.", "The crystal's relaxation began in space group P3 with 23 atoms in the primitive cell, and ended within 0.03 Å of the higher symmetry of space group P3m1."]}, "run_times": {"this_property": ["Our DFT code, r²SCAN single point with density of states, 2 runs (23 atoms, 80 k-points, 441-point k-mesh for the density of states): 2.5 to 7.4 min each on 16 vCPUs.", "Of these, the runs added for the analysis of the shells (methods run: r²SCAN) used 2.0 vCPU-hours.", "Of these, the runs added for the analysis of the Fermi level (methods run: r²SCAN) used 39 vCPU-minutes.", "A calculation may also rest on runs that weren't added for it."]}}